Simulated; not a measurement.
{"formula": "Ba2ScTaO6", "space_group": "Fm-3m", "property": "large polarons", "method": {"name": "r²SCAN, by Fröhlich's model and Feynman's solution of it, from the band masses, the Born charges and the vibrations at Γ", "program": "dft", "known_error": "In our tests on six simple semiconductors and halides, the electrons' coupling lay within 20% of the value that follows from measurements in five (listed by Devreese, arXiv:cond-mat/0004497) and was half of it in CuCl (whose measured phonon we took from memory), and holes, edges of d or f bands and compounds of Pb, Bi or Po weren't tested."}, "notes": ["Spin–orbit coupling is left out. Where an edge is made of the levels of Ta, other than s levels, it can change that carrier's mass severalfold, and the other values change with the mass.", "Masses are in electron masses, at the polar phonons' energy from each band edge, and α is the Fröhlich coupling. The model leaves out short-range forces, which can trap a carrier whatever its α.", "The remaining notes are on the crystal's structure and ground state.", "In a wide-gap oxide of Ti, V, Nb, Ta, Mo or W, the gap in r²SCAN is typically 0 to 15% below the measured edge of absorption, by our tests."], "caution": "Some of these results are doubtful; see the notes after them.", "structure": {"cell": {"a": 8.237}, "sites": [["Ba", "8c", 0.25, 0.25, 0.25], ["Sc", "4a", 0, 0, 0], ["Ta", "4b", 0.5, 0.5, 0.5], ["O", "24e", 0.2574, 0, 0]], "relaxed_in": "r²SCAN", "starting_structure": "a calculated one from the Materials Project"}, "values": {"electron_frohlich_coupling": 2.32, "electron_polaron_binding_meV": 176, "electron_polaron_mass_m_e": 1.1, "hole_frohlich_coupling": 3.77, "hole_polaron_binding_meV": 293, "hole_polaron_mass_m_e": 5.1, "mean_longitudinal_polar_phonon_meV": 74}, "ground_state": {"method": "r²SCAN", "program": "dft", "energy_above_hull_meV_per_atom": 0, "magnetic_order": "none"}, "notes_on_the_results": {"notes": ["ε∞ is 4.55 and ε₀ is 38.4, and 1/ε∞ − 1/ε₀, as a mean over directions, is 0.194. The longitudinal polar modes that screen most lie between 53 and 86 meV.", "Electrons, at Γ: the conductivity mass is 0.66, and α uses ⟨√m⟩² = 0.76, over 3 bands. Summed over the polar modes, α is 2.32, and with a mean phonon of 74 meV the length √(ħ/2mω) is 8.2 Å. The polaron is bound by 176 meV, and its mass is 1.1. The bands' mixing, which is left out, would make the polaron heavier. By direction and band, the masses run from about 0.42 to 4.4 or more, so one mass stands for them only roughly.", "Holes, at Γ: the conductivity mass is 2.0, and α uses ⟨√m⟩² = 2.0, over 3 bands. Summed over the polar modes, α is 3.77, and with a mean phonon of 74 meV the length √(ħ/2mω) is 5.1 Å. The polaron is bound by 293 meV, and its mass is 5.1. The bands' mixing, which is left out, would make the polaron heavier. By direction and band, the masses run from about 0.97 to 15 or more, so one mass stands for them only roughly. So heavy a carrier, with so short a length, may really be a small polaron, which this model doesn't describe."]}, "run_times": {"this_property": ["r²SCAN DFPT Γ-point phonons, permittivity and Born charges with their ground state (10 atoms, 4×4×4 k-mesh, further k-points of its own for the field's response): 33 s on 4 vCPUs (AMD EPYC).", "r²SCAN single point with band energies (10 atoms, 4×4×4 k-mesh, bands at 49 k-points): 9 s on 4 vCPUs (AMD EPYC).", "Together these used 2.8 vCPU-minutes."]}}